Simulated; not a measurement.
{"formula": "Ag2HgSiSe3S", "space_group": "Cm", "property": "electronic permittivity and Born charges", "method": {"name": "HSE06 perturbation theory, with the ions held, on the structure from r²SCAN+rVV10", "program": "dft", "known_error": "In our tests of HSE06 on 19 crystals without moments, the electronic permittivity was typically 2% from the measured one, and at worst 35% too low."}, "notes": ["The structure's stability wasn't tested in HSE06.", "The values leave out spin–orbit coupling.", "The remaining notes are on the crystal's structure and ground state.", "r²SCAN+rVV10 puts Cu's and Ag's filled d levels too high, so such a compound's gap is typically 0.6 to 1.1 eV too narrow, and can close."], "caution": "Some of these results are doubtful; see the notes after them.", "values": {"electronic_permittivity": null, "refractive_index": null, "principal_refractive_indices": null, "birefringence": null, "reflectance_below_the_gap": null, "electronic_polarisability_Å3_per_formula_unit": null, "electronic_permittivity_tensor": null, "born_charges_e": null}, "structure": {"cell": {"a": 8.233, "b": 8.092, "c": 7.083, "beta": 124.71}, "sites": [["Ag", "4b", 0, 0.2216, 0], ["Hg", "2a", 0.5828, 0, 0.5001], ["Si", "2a", 1.0372, 0, 0.4786], ["Se", "2a", 0.6978, 0, 0.2221], ["Se", "4b", 0.1248, 0.2211, 0.7218], ["S", "2a", 0.1646, 0, 0.2918]], "relaxed_in": "r²SCAN+rVV10", "starting_structure": "a calculated one from the Open Quantum Materials Database"}, "ground_state": {"method": "r²SCAN+rVV10", "program": "dft", "energy_above_hull_meV_per_atom": 42, "magnetic_order": "none"}, "notes_on_the_results": {"notes": ["The numbers that follow are only as calculated, and are too unsure to count as results. The response to a field didn't converge with the k-points of our usual mesh, and no finer one was run.", "Electronic permittivity ε∞, with the ions held: 7.44 along b, and from 6.40 to 6.81 in the plane of a and c, with a mean of 6.88. Well below the gap and above the vibrations, the mean gives a refractive index of 2.624, and the birefringence is 0.199.", "Born charges in e, as means over directions: Ag +1.12, Hg +2.65 (principal values +1.61, +2.95 and +3.40), Si +2.79 (principal values +2.36, +2.97 and +3.02), Se1 −1.83 (principal values −2.53, −1.68 and −1.28), Se2 −1.89 (principal values −3.02, −1.51 and −1.14), S −2.07 (principal values −3.32, −1.50 and −1.39).", "Where the gap without exact exchange is narrow or closed, as it is here, HSE06's electronic permittivity can be far off.", "The remaining notes are on the crystal's structure and ground state.", "The crystal's relaxation moved far from the starting structure."]}, "run_times": {"this_property": ["HSE06 single point (8 atoms, 45 k-points): 24 s on 16 vCPUs (AMD EPYC).", "HSE06 DFPT permittivity and Born charges with their ground state (8 atoms, 45 k-points): 14 min on 16 vCPUs (AMD EPYC).", "Together these used 3.7 vCPU-hours."]}}